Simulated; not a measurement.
{"formula": "EuCdGeSe4", "space_group": "Ama2", "property": "the gap and the moments in a hybrid functional", "method": {"name": "a hybrid functional, starting from the crystal as relaxed in r²SCAN+rVV10", "program": "our DFT code", "settings": {"hybrid": "r2SCAN0"}, "run_in": "r²SCAN0", "as_run": ["Our DFT code calculated the crystal as relaxed in r²SCAN+rVV10, with no atom moved and in its magnetic order, in r²SCAN0, which has 25% exact exchange at every range, with the rest of exchange and correlation from r²SCAN."], "in_general": "Bands and any moments are made self-consistent in the hybrid from the ground state's magnetic order, with atoms held and without spin–orbit coupling. The less a crystal screens, the more exact exchange it needs. In our tests against 125 nonmagnetic solids' measured gaps, HSE06 was mostly nearer where PBE0 gave under 5 eV, which averaged 0.5 too wide. PBE0 was nearer above. Beyond 6.5 eV both fell short. Our DFT code gives the levels and the moments, and our own scripts find the band edges among them.", "caveats": ["With divalent europium a hybrid's gap can depend on the code. In HSE06, on the same structures of 18 such crystals, VASP's gap was 6 to about 75% narrower than that of our DFT code, with a median of 13%. The difference was mostly about 0.2 eV, so it matters most in narrow gaps. Our DFT code is probably nearer to HSE06's own result, since its all-electron and PAW gaps agreed within 3% in three such crystals, though no independent code has confirmed that."]}, "notes": ["Our DFT code calculated the crystal as relaxed in r²SCAN+rVV10, with no atom moved and in its magnetic order, in r²SCAN0, which has 25% exact exchange at every range, with the rest of exchange and correlation from r²SCAN."], "structure": {"cell": {"a": 10.652, "b": 10.514, "c": 6.694}, "sites": [["Eu", "4a", 0, 0, 0], ["Cd", "4b", 0.25, 0.1705, 0.4407], ["Ge", "4b", 0.25, 0.282, 0.9879], ["Se", "4b", 0.25, 0.0869, 0.8042], ["Se", "4b", 0.25, 0.4388, 0.74], ["Se", "8c", 0.0714, 0.2711, 0.2011]], "relaxed_in": "r²SCAN+rVV10", "starting_structure": "a measured one from the Crystallography Open Database"}, "values": {"band_gap_by_r²SCAN0_in_eV": 2.54}, "notes_on_the_results": {"notes": ["Band gap (r²SCAN0): 2.54 eV, direct. That is in the zone of the magnetic cell, which is twice as large as the crystal's primitive cell and folds its bands. r²SCAN+rVV10's own gap is 0.16 eV, and direct. With divalent europium this gap depends on the code: VASP's is usually narrower than our DFT code's.", "Moments in r²SCAN0: Eu 6.95 (6.85 before) μB, with a net moment of 0.00 μB per formula unit."]}, "run_times": {"this_calculation": ["Our DFT code, r²SCAN0 single point (28 atoms, 9 k-points, spin-polarised): 52 s on 32 vCPUs (AMD EPYC).", "Our DFT code, r²SCAN0 single point with band energies, 2 runs (28 atoms, 9 k-points, bands at 5 k-points, spin-polarised): 1.8 to 2.6 min each on 32 vCPUs (AMD EPYC).", "Together these used 2.9 vCPU-hours."]}}